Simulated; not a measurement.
{"formula": "Ra3Mo2O6N2", "space_group": "R-3m", "property": "refractive index and optical absorption", "method": {"name": "r²SCAN by independent particles, moved to HSE06's gap, without excitons, local fields, phonons or spin–orbit coupling", "program": "dft", "known_error": "In our tests on 54 crystals with direct gaps over 1.2 eV, it missed the refractive index measured below the gap by 3% on average, while Abbe numbers were about a quarter too high, and absorption near the edge was often only half the measured."}, "notes": ["The onsets share the error of HSE06's gap. In our tests on 35 oxides of early transition metals to which it gave over 4 eV, HSE06's gap was always wider than the measured one, mostly an edge of absorption, by 1.0 eV on average.", "Coordinates of k are in the reciprocal axes of the conventional cell.", "The remaining notes are on the crystal's structure and ground state.", "Nearly all the compounds of Ra from which the hull is built are copies of like elements' compounds, so a missing competing phase is likelier than usual.", "In a wide-gap oxide of Ti, V, Nb, Ta, Mo or W, the gap in r²SCAN is typically 0 to 15% below the measured edge of absorption, by our tests."], "values": {"refractive_index_at_long_wavelengths": 2.05, "electronic_permittivity": 4.21, "refractive_index_at_589_nm": 2.11, "refractive_index_at_589_nm_by_polarisation": {"across c": 2.02, "along c": 2.26}, "birefringence_at_long_wavelengths": 0.213, "birefringence_at_589_nm": 0.244, "abbe_number": 28, "onset_of_direct_absorption_at_1_per_μm_eV": 4.55, "onset_above_band_gap_eV": 0.15, "onset_of_direct_absorption_at_10_per_μm_eV": 4.66, "direct_absorption_at_589_nm_per_μm": 0, "efficiency_of_an_ideal_solar_cell_0.5_μm_thick_by_direct_absorption_percent": 0.0}, "structure": {"cell": {"a": 6.094, "c": 22.019}, "sites": [["Ra", "3a", 0, 0, 0], ["Ra", "6c", 0, 0, 0.2032], ["Mo", "6c", 0, 0, 0.4076], ["O", "18h", 0.1638, 0.8362, 0.565], ["N", "6c", 0, 0, 0.3293]], "relaxed_in": "r²SCAN", "starting_structure": "a guess, made by putting other elements into another crystal's structure, with its cell estimated from like compounds, by learned potentials and a fit to DFT's volumes"}, "ground_state": {"method": "r²SCAN", "program": "dft", "energy_above_hull_meV_per_atom": 0, "magnetic_order": "none"}, "notes_on_the_results": {"notes": ["Every transition is moved up by 0.90 eV, which makes the least direct gap 4.54 eV, as in HSE06. The band gap in HSE06 is 4.40 eV, and without phonons nothing is absorbed between the two.", "The transition across r²SCAN's least direct gap, at a point near k = (0.42, 0, 0.84), is forbidden or nearly so: its Kane energy 2|p|²/m is under 0.01 eV. The first transition at that point whose mean Kane energy is 1 eV or more lies 2.04 eV higher.", "The polarisations' onsets lie close together: their spread, from where one reaches 1 per μm to where all do, is 0.06 eV.", "Up to 12 eV, the mean ε₂, smoothed by 0.1 eV, has 5 peaks, of which the lowest in energy and the most prominent are 3.4 at 4.8 eV, 8.3 at 6.9 eV, 5.6 at 8.8 eV and 4.1 at 11.0 eV."]}, "run_times": {"this_property": ["HSE06 single point with band energies (13 atoms, 25 k-points, bands at 4 k-points): 33 s on 16 vCPUs (Intel Xeon).", "r²SCAN single point with independent-particle optics, 2 runs (13 atoms, 108 k-points): 28 s (1 k-point for the optics, 51 empty bands) and 16 min (72 empty bands, k·p interpolation between the k-points) on 4 vCPUs (Intel Xeon).", "Together these used 77 vCPU-minutes."]}}